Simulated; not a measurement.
{"formula": "Y2NbIr4Ga3", "space_group": "P-4m2", "property": "electric field gradients and quadrupole couplings", "method": {"name": "r²SCAN", "program": "dft", "known_error": "These runs use's own PAW data, which differ from the ground state's."}, "notes": ["The gradients are for atoms at rest. Vzz is the tensor's principal value of largest size. A coupling is the size of eQVzz/h, for the isotope's tabulated quadrupole moment Q (Stone, IAEA, INDC(NDS)-0833, 2021). A site's number counts its element's sites in the structure's order.", "Spin–orbit coupling is left out, which can move the gradients at and beside Ir. In our tests it moved some heavy elements' by next to nothing, and Bi's in Bi₂Se₃ by over half."], "caution": "Some of these results are doubtful; see the notes after them.", "structure": {"cell": {"a": 4.162, "c": 10.636}, "sites": [["Y", "2g", 0, 0.5, 0.2769], ["Nb", "1a", 0, 0, 0], ["Ir", "1c", 0.5, 0.5, 0.5], ["Ir", "1d", 0, 0, 0.5], ["Ir", "2g", 0, 0.5, 0.8592], ["Ga", "1b", 0.5, 0.5, 0], ["Ga", "2g", 0, 0.5, 0.6261]], "relaxed_in": "r²SCAN", "starting_structure": "a calculated one from the Alexandria database"}, "values": {"sites": {"Y": {"Vzz_1e21_V_per_m2": 0.89, "asymmetry": 0.5}, "Nb": {"Vzz_1e21_V_per_m2": 0.78, "asymmetry": 0.0, "isotope": "93Nb", "quadrupole_coupling_size_MHz": 6.0, "highest_NQR_line_MHz": 1.0}, "Ir1": {"Vzz_1e21_V_per_m2": 29.8, "asymmetry": 0.0, "Vzz_axis": "along c", "isotope": "191Ir", "quadrupole_coupling_size_MHz": 588, "highest_NQR_line_MHz": 294}, "Ir2": {"Vzz_1e21_V_per_m2": 26.5, "asymmetry": 0.0, "Vzz_axis": "along c", "isotope": "191Ir", "quadrupole_coupling_size_MHz": 522, "highest_NQR_line_MHz": 261}, "Ir3": {"Vzz_1e21_V_per_m2": -28.1, "asymmetry": 0.88, "Vzz_axis": "along c (towards a neighbouring Ga)", "isotope": "191Ir", "quadrupole_coupling_size_MHz": 555, "highest_NQR_line_MHz": 311}, "Ga1": {"Vzz_1e21_V_per_m2": 1.71, "asymmetry": 0.0, "isotope": "69Ga", "quadrupole_coupling_size_MHz": 7.09, "highest_NQR_line_MHz": 3.54}, "Ga2": {"Vzz_1e21_V_per_m2": -3.62, "asymmetry": 0.03, "isotope": "69Ga", "quadrupole_coupling_size_MHz": 15.0, "highest_NQR_line_MHz": 7.48}}}, "ground_state": {"method": "r²SCAN", "program": "dft", "energy_above_hull_meV_per_atom": 56, "magnetic_order": "none"}, "notes_on_the_results": {"notes": ["By Löwdin's projections in the DFT code, Ir1's d orbitals hold 8.11 electrons, and dxy + dx²−y² − (dxz + dyz)/2 − dz² is −0.12, with z along the axis of Vzz; Ir2's d orbitals hold 8.10 electrons, and dxy + dx²−y² − (dxz + dyz)/2 − dz² is −0.15, with z along the axis of Vzz; Ir3's d orbitals hold 8.05 electrons, and dxy + dx²−y² − (dxz + dyz)/2 − dz² is +0.08, with z along the axis of Vzz. These counts move charge from anions to cations, so they compare only between sites with like neighbours, and to about 0.03 electron. A positive imbalance makes Vzz more positive, but uneven p orbitals, which aren't counted, often outweigh it.", "The gradient at Ir1, Ir2 and Ir3 is less sure than the known error says.", "At Y, Nb, Ga1 and Ga2, a coarser mesh of k-points may change the gradient by up to a quarter, or by 0.04 × 10²¹ V/m² where it is small.", "Where the asymmetry is near 1, Vzz's sign and axis say little."]}, "run_times": {"this_property": ["r²SCAN single point with electric field gradients (10 atoms, 2,250 k-points): 3.5 min on 4 vCPUs (Intel Xeon).", "r²SCAN single point with electric field gradients on a coarser k-mesh as a check (10 atoms, 968 k-points): 2.8 min on 4 vCPUs (Intel Xeon).", "r²SCAN single point (10 atoms, 486 k-points): 47 s on 4 vCPUs (AMD EPYC).", "Together these used 28 vCPU-minutes."]}}